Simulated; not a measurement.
{"step": "Ge• + NH₃ → Ge–NH₂ + H", "site": "a dangling bond on Ge, backed by two Ge and one O", "place": "0.6 Å into the Ge from interface 1, Ge(001) under SiO₂", "stack": "SiO₂ on Ge(001)", "series": ["a molecule that passivates one dangling bond and frees an H atom (at H98, a dangling bond on Ge, backed by two Ge and one O) in a stack of SiO₂ on Ge(001), by the molecule", "the step X• + NH₃ → X–NH₂ + H (X is the site's own atom), at the dangling bonds in a stack of SiO₂ on Ge(001)"], "model": "The clean cell has 201 atoms and is 11.4 × 11.4 Å in the plane. It repeats 17 Å of Ge and 12 Å of amorphous SiO₂, with no vacuum. In the plane the Ge has r²SCAN's lattice constant (a = 5.677 Å). The film is one small, fully bonded network of about 2.2 g/cm³, which stands in for the glass. The channel's atoms with one, two and three bonds to O number 2, 5 and 0 at interface 1, and 2, 6 and 0 at interface 2. The cell is one of 48 networks that were annealed by switching bonds under a model of springs, with four H atoms on chosen sorts of site. The learned potential PET-MAD relaxed the lowest, and r²SCAN chose among eight for a low energy, a clean gap, a small field in the channel and a usual density. The cell was aged until 47 anneals and pushes with PET-MAD proposed nothing that r²SCAN put 0.01 eV lower. r²SCAN then relaxed its atoms and its period. A real interface has many local structures, and this is only one.", "method": "Plane-wave PAW DFT in our DFT code, with waves that fade out about a cutoff of 510 eV and end at 561, the one k-point (¼, ¼, ¼) and 0.01 eV of Gaussian smearing. A model of springs sketched routes for this step, with its possible partners and the sides from which they meet. PET-MAD and another learned potential followed those, and proposed 7 routes. The meta-GGA r²SCAN took a single point at each one's top, and relaxed the ends of each, with all atoms free in a fixed lattice. It ran a climbing-image nudged elastic band of five inner images on 1 of them. The screened hybrid HSE06 then relaxed that route's ends and band again. The values in the double range-separated hybrid HISS and the long-range corrected hybrid LC-ωPBE are single points on HSE06's structures. The values in r²SCAN+rVV10 and the GGA RPBE are single points on r²SCAN's structures. The periodic images of each stage's fitted dipole are removed by this study's own model of layered dielectrics. Every functional's start, top and end were solved with a search for lower electronic states. This is one step at one site of one model, and another mechanism can be lower. The energies have no vibrations, tunnelling or temperature.", "known_errors": "Against 10 measured activation energies of H₂'s reaction with dangling bonds and of the H's loss, with zero-point terms, HSE06 was 0.35 eV off on average (16% of their size). That missed our marks, but beat predicting no change between like cases. The others' mean misses were: HISS 0.36 eV (17%), r²SCAN 0.39 eV (18%). At the Si and Ge of a channel, its barriers counted from H₂ in the gas were on average 0.33 eV too low (21%), and its energies to free an H atom 0.48 eV too high (18%). Some of the measured barriers count from H₂ dissolved in the oxide, which could move that first error by 0.1 eV (6%) either way. Those are all in Si, SiGe, SiC or SiO₂, and no other material's, passivant's or step's energy was checked. In 162 cases drawn at random, a wider search from another seed found a top over 0.1 eV lower in r²SCAN for 11, by up to 1.05 eV (65% of its barrier). In 124 cases, VASP's r²SCAN barrier on the same structures differed by 0.01 eV on average (0.9%). A site alone was relaxed once from the clean stack's structure, with no search for lower forms. ", "notes": ["In HSE06 and r²SCAN the step between the relaxed ends differs from its name, as Ge94–N202 is bonded at both ends.", "In HSE06 and r²SCAN the H that is given off ends bonded to Ge86, and not as a free atom.", "In r²SCAN another route's start, with the reactants placed otherwise, lies 0.18 eV under this one's, so the barrier from there is that much higher.", "In HSE06, HISS, r²SCAN, r²SCAN+rVV10 and RPBE the start has an electron in the stack's own bands, or on atoms further from the site. Its energy then may depend on this thin cell, so no barrier or reaction energy uses it.", "In LC-ωPBE the start has spin or a change of bonds elsewhere in the stack. Its energy then depends on this thin cell, so no barrier or reaction energy uses it.", "In RPBE the end has a hole in the stack's own bands, or on atoms further from the site. Its energy then may depend on this thin cell, so no barrier or reaction energy uses it."], "conventions": "The reaction energy is the end's less the start's. Each is this route's own local minimum, with the reactants or the products side by side, and their lowest form can lie well under it. Atoms keep their numbers in the clean stack, but for added ones and the site's own H, which follow those, and z runs across the layers. Each near atom is given in one periodic image, so a bond may cross the cell's edge. An IAO charge is an atom's charge in our DFT code's intrinsic atomic orbitals.", "bonds_in_HSE06": {"broken": ["Ge78–Ge86", "N202–H205"], "formed": ["Ge86–H205"]}, "reverse_barrier_eV": {"HSE06": 0.35, "HISS": 0.39, "LC-ωPBE": 0.45, "r²SCAN": 0.37, "r²SCAN+rVV10": 0.36}, "eV over the neutral dangling bond alone and NH₃ in the gas": {"top": {"HSE06": 1.84, "HISS": 1.84, "LC-ωPBE": 1.82, "r²SCAN": 1.54, "r²SCAN+rVV10": 1.27, "RPBE": 2.35}, "end": {"HSE06": 1.49, "HISS": 1.45, "LC-ωPBE": 1.37, "r²SCAN": 1.17, "r²SCAN+rVV10": 0.92}}, "paths": {"HSE06": {"distance_along_it_angstrom": [0.0, 1.11, 1.93, 2.93, 3.77, 4.65, 5.59], "uncorrected_energy_eV": [0.0, 0.06, 1.52, 1.54, 1.45, 1.81, 1.46], "lengths_angstrom": {"Ge78–Ge86": [2.46, 2.48, 2.47, 2.49, 2.48, 2.56, 2.87], "Ge86–H205": [3.21, 3.3, 3.28, 3.11, 2.89, 2.14, 1.61], "N202–H205": [1.02, 1.02, 1.53, 2.32, 2.53, 2.71, 2.91]}}, "r²SCAN": {"distance_along_it_angstrom": [0.0, 0.88, 1.75, 2.79, 3.38, 4.35, 5.3], "uncorrected_energy_eV": [0.0, 0.03, 1.34, 1.47, 1.37, 1.75, 1.39], "lengths_angstrom": {"Ge78–Ge86": [2.46, 2.48, 2.47, 2.48, 2.47, 2.6, 2.87], "Ge86–H205": [3.29, 3.28, 3.26, 3.19, 2.97, 2.07, 1.6], "N202–H205": [1.02, 1.02, 1.45, 2.32, 2.54, 2.71, 2.91]}}}, "hydrogen's_vibrations_in_r²SCAN": {"moving_atoms_with_all_others_held": ["H205"], "harmonic_modes_per_cm": {"start": [1049, 1184, 3264], "top": ["720i", 539, 652], "end": [521, 671, 1698]}, "zero_point_energy_to_add_eV": {"barrier": {"H": -0.267, "D": -0.189}, "reverse_barrier": {"H": -0.105, "D": -0.074}, "reaction_energy": {"H": -0.162, "D": -0.114}}}, "rates": {"about": "Estimates as (kT/h) exp(−barrier/kT), with any zero-point term above, and with no entropy or tunnelling. They are for atoms that already lie as at that end, so the supply of a reactant isn't in them. A barrier under 0.15 eV has none, nor has a path with no top between its ends, or an end that is held or that lies over a dip. The isotope ratio is from the harmonic partition functions of the modes above. An error of 0.1 eV is a factor of 18 at 125 °C, and of 6 at 400 °C.", "reverse at 125 °C": {"log10_per_second": {"HSE06": 9.8, "HISS": 9.3, "LC-ωPBE": 8.6, "r²SCAN": 9.6, "r²SCAN+rVV10": 9.7}, "spread_in_decades": 1.2, "rate_over_that_with_D_for_every_moving_H": 2.5}, "reverse at 400 °C": {"log10_per_second": {"HSE06": 11.3, "HISS": 11.0, "LC-ωPBE": 10.6, "r²SCAN": 11.2, "r²SCAN+rVV10": 11.2}, "spread_in_decades": 0.7, "rate_over_that_with_D_for_every_moving_H": 1.8}}, "electrons_in_HSE06": {"gap of Ge, eV": 0.67, "start": {"iao_charges": {"N202": -0.66, "H203": 0.35, "H204": 0.35, "H205": 0.3, "Ge94": 0.77}, "hirshfeld_spins": {"Ge94": 0.03, "Ge65": 0.03, "Ge71": 0.03, "Ge73": 0.03}}, "top": {"iao_charges": {"N202": -0.86, "H203": 0.31, "H204": 0.29, "H205": -0.06, "Ge94": 0.84}, "hirshfeld_spins": {"H205": 0.28, "Ge73": 0.09, "Ge76": 0.08, "Ge78": 0.07}, "localised orbitals over the valence edge of Ge": [{"eV": 0.46, "spin": "down", "filling": 0.0, "largest_shares": {"H205": 0.23, "Ge73": 0.07, "Ge76": 0.06, "Ge78": 0.06}}]}, "end": {"iao_charges": {"N202": -0.86, "H203": 0.31, "H204": 0.29, "H205": -0.06, "Ge94": 0.84}, "hirshfeld_spins": {"Ge78": 0.26, "H205": 0.1, "Ge89": 0.08, "Ge86": 0.06}, "localised orbitals over the valence edge of Ge": [{"eV": 0.27, "spin": "down", "filling": 0.0, "largest_shares": {"Ge78": 0.21, "H205": 0.09, "Ge89": 0.07, "Ge86": 0.05}}]}}, "ends_in_HSE06": {"start": [{"atom": "N202", "bonds_angstrom": {"H204": 1.018, "H205": 1.019, "H203": 1.021, "Ge94": 1.958}, "bond_angles_degrees": [105.8, 105.8, 107.3, 107.6, 114.6, 115.1]}, {"atom": "H203", "bonds_angstrom": {"N202": 1.021}}, {"atom": "H204", "bonds_angstrom": {"N202": 1.018}}, {"atom": "H205", "bonds_angstrom": {"N202": 1.019}}, {"atom": "Ge94", "bonds_angstrom": {"O173": 1.784, "N202": 1.958, "Ge86": 2.441, "Ge85": 2.452}, "bond_angles_degrees": [83.0, 96.4, 105.6, 111.0, 122.4, 124.7]}], "end": [{"atom": "N202", "bonds_angstrom": {"H204": 1.016, "H203": 1.016, "Ge94": 1.838}, "bond_angles_degrees": [104.4, 104.9, 109.3]}, {"atom": "H203", "bonds_angstrom": {"N202": 1.016}}, {"atom": "H204", "bonds_angstrom": {"N202": 1.016}}, {"atom": "H205", "bonds_angstrom": {"Ge86": 1.608}}, {"atom": "Ge94", "bonds_angstrom": {"O173": 1.781, "N202": 1.838, "Ge86": 2.415, "Ge85": 2.435}, "bond_angles_degrees": [97.8, 99.2, 101.6, 115.3, 115.6, 121.0]}]}, "near_atoms_in_HSE06_angstrom": {"start": {"H205": [-0.98, 1.56, 0.32], "Ge81": [1.13, 1.75, -0.88], "Ge86": [-1.77, -1.34, -0.83], "Ge73": [-0.32, 0.19, -2.21], "H204": [-1.22, 0.9, 1.81], "N202": [-1.68, 1.38, 1.04], "Ge90": [2.77, 0.49, 0.39], "O176": [2.13, -0.11, 1.95], "Ge94": [-3.14, 0.2, 0.48], "Ge89": [-0.62, -3.01, 0.57], "O137": [-0.34, -2.49, 2.25], "O157": [0.85, 1.95, 2.91], "Ge91": [0.21, 3.78, 0.28], "H203": [-1.98, 2.28, 1.4], "Si126": [1.94, 0.82, 3.25], "O173": [-3.42, 0.07, 2.24], "O172": [-0.65, 3.71, 1.87], "Si129": [-0.11, 3.19, 3.3], "Ge78": [-3.22, -2.68, -2.29], "Ge88": [-1.66, 4.49, -1.13], "Ge85": [-4.57, 1.56, -0.98], "O167": [-1.32, 2.57, 4.17], "Si115": [-4.76, -0.65, 2.78], "O147": [-5.17, -1.54, 1.49], "O199": [-2.01, 0.2, 5.22], "O175": [-5.13, 3.1, 1.86], "O170": [-3.37, 5.07, 1.79], "Si112": [-4.69, 4.51, 2.52]}, "top, those over 0.1 Å from the start": {"H205": [0.0, 0.0, 0.0], "Ge81": [1.04, 1.66, -0.8], "Ge86": [-1.64, -1.16, -0.74], "Ge73": [-0.33, 0.25, -2.33], "H204": [-1.12, 1.5, 1.46], "N202": [-1.79, 1.87, 0.79], "Ge94": [-2.95, 0.48, 0.48], "O157": [0.95, 2.01, 2.86], "Ge91": [0.12, 3.68, 0.28], "H203": [-2.29, 2.59, 1.3], "O173": [-3.34, 0.12, 2.18], "O172": [-0.53, 3.87, 1.93], "Ge78": [-3.17, -2.58, -2.21], "O167": [-1.22, 2.57, 4.18], "Si115": [-4.66, -0.61, 2.72]}, "end, those over 0.1 Å from the start": {"H205": [-0.25, -0.5, 0.44], "Ge86": [-1.44, -1.02, -0.51], "Ge73": [-0.3, 0.28, -2.29], "H204": [-1.14, 1.57, 1.48], "N202": [-1.81, 1.93, 0.81], "Ge94": [-2.97, 0.54, 0.51], "O137": [-0.3, -2.61, 2.27], "O157": [0.92, 2.01, 2.86], "Ge91": [0.12, 3.71, 0.26], "H203": [-2.29, 2.68, 1.3], "O173": [-3.37, 0.2, 2.21], "O172": [-0.5, 3.9, 1.93], "Ge78": [-3.14, -2.58, -2.2], "Si115": [-4.67, -0.6, 2.73], "O147": [-5.06, -1.53, 1.47], "O175": [-5.24, 3.13, 1.87], "O170": [-3.39, 4.98, 1.72]}}, "other_routes_in_r²SCAN": ["Its end relaxed to quite another structure."], "run_times": ["r²SCAN relaxation in our DFT code (201 atoms): 65 s on 16 vCPUs (AMD EPYC).", "r²SCAN single point with a search for lower states in our DFT code, 5 runs (200 to 204 atoms): 143 to 337 s each on 16 vCPUs (AMD EPYC, Intel Xeon).", "sketches of the reaction's routes from a model of springs: 6 s on 2 vCPUs (AMD EPYC).", "searches for saddles and their ends with a learned potential, and not DFT (204 atoms): 150 s on one shared H100.", "r²SCAN single point in our DFT code, 7 runs (204 atoms): 124 to 285 s each on 16 vCPUs (AMD EPYC, AMD EPYC 9755, Intel Xeon, Intel Xeon 6975P-C).", "r²SCAN relaxation of a reaction's end in our DFT code, 15 runs (200 to 204 atoms): 185 to 1,764 s each on 16 vCPUs (AMD EPYC, AMD EPYC 9755, Intel Xeon, Intel Xeon 6975P-C).", "search of the reaction's routes with the learned potential PET-MAD (204 atoms): 744 s on 16 vCPUs (AMD EPYC).", "r²SCAN elastic band in our DFT code (204 atoms): 1,454 s on 32 vCPUs (AMD EPYC).", "HSE06 relaxation in our DFT code (201 atoms): 404 s on 16 vCPUs (AMD EPYC).", "HSE06 single point with a search for lower states in our DFT code (201 atoms): 45 s on one H200.", "HSE06 relaxation of a reaction's end in our DFT code, 2 runs (204 atoms): 720 to 1,555 s each on 32 vCPUs (Intel Xeon).", "HSE06 elastic band in our DFT code (204 atoms): 269 s on one H100.", "HSE06 single point with a search for lower states in our DFT code, 4 runs (200 to 204 atoms): 45 to 53 s each on one H100.", "HSE06 relaxation of a reaction's end in our DFT code (200 atoms): 33 s on one H100.", "HISS single point with a search for lower states in our DFT code, 4 runs (200 to 204 atoms): 55 to 73 s each on one H100.", "HISS single point with a search for lower states in our DFT code (201 atoms): 64 s on one H200.", "RPBE single point with a search for lower states in our DFT code, 5 runs (200 to 204 atoms): 202 to 221 s each on 16 vCPUs (AMD EPYC, Intel Xeon).", "r²SCAN+rVV10 single point with a search for lower states in our DFT code, 5 runs (200 to 204 atoms): 182 to 359 s each on 16 vCPUs (AMD EPYC, AMD EPYC 9755, Intel Xeon).", "LC-ωPBE single point with a search for lower states in our DFT code, 5 runs (200 to 204 atoms): 75 to 136 s each on one H100.", "r²SCAN displacements of hydrogen in our DFT code, 3 runs (204 atoms): 844 to 1,376 s each on 16 vCPUs (Intel Xeon, Intel Xeon 6975P-C)."]}